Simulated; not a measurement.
{"material": "amorphous Lu₀.₇Hf₀.₃O₁.₆₅ on Si", "family": "amorphous insulators on silicon, germanium and other cubic channels", "design": {"channel": "Si", "host": "Lu", "guest": "Hf", "share": 0.3, "nitrogen": 0}, "what": "one cell of amorphous Lu₀.₇Hf₀.₃O₁.₆₅", "formula": "Hf11Lu26O61", "method": "Quenched from the melt with the learned potential PET-MAD, which also gave the vibrations, and relaxed with its cell in r²SCAN (our DFT code). The gap with vibrations is from one snapshot, so its difference from the gap at rest is noisy. A gap is at Γ. It passes over one filled level for every 20 anions, and up to as many empty ones that are spread over fewer than ten atoms. The optical permittivity is from r²SCAN in VASP.", "check_against_measurements": {"summary": "This method failed its check, against internal photoemission from one group on 12 channels and photoemission from seven groups on silicon. Between channels, a change in the insulator's conduction edge over the channel's valence edge was 0.68 eV off (root mean square), where 0.5 was allowed and predicting no change gives 0.70. A change of insulator was 0.69 eV off for electrons, against 0.64, and 0.87 for holes, against 0.92. Without silica, both were about twice as far off as predicting no change. Against internal photoemission, the conduction edges of insulators other than silica lay 0.5 eV too low on silicon, on average, and 0.5 eV too high on germanium. Barriers for holes were 0.7 eV too high on average, and Al₂O₃'s and HfO₂'s on silicon 0.9 to 2.3 eV too high. Nine of the alloy channels weren't compared, SiGe among them. The channel's gap, which the barrier for electrons subtracts, is unchecked, as are the density, the permittivity and the bonds.", "properties": {}}, "caveats": ["By our own rule, a cell is partly crystallised if its cations' strongest Bragg peak is over half a perfect crystal's. Glassy ones have 0.15 to 0.4 of it, and some lie between.", "The hybrid's gaps of these glasses can miss those of real films by about 2 eV either way. Silica's is 9.9 eV against a measured 8.9 (Afanas'ev and Stesmans, 2000)."], "quench_ps": 14.7, "partly_crystallised": false, "density_g_cm3": 8.991, "optical_permittivity_zz": 3.763, "gap_ev": {"r2scan": 3.927, "hse06": 5.063, "dielectric_dependent_pbe0": 5.942, "dielectric_dependent_pbe0_with_vibrations": 5.657}, "cations": {"Hf": {"anions_around": 5.727, "median_bond_angstrom": 2.075}, "Lu": {"anions_around": 6.154, "median_bond_angstrom": 2.23}}, "largest_force_left_ev_angstrom": 0.035, "structure_from_learned_potential": {"lattice_angstrom": [[11.138, 0.0, 0.0], [0.0, 11.138, 0.0], [0.0, 0.0, 11.138]], "sites_fractional": [["O", 0.0473, 0.7525, 0.4635], ["O", 0.2962, 0.6412, 0.3971], ["O", 0.835, 0.2586, 0.1486], ["O", 0.3721, 0.4035, 0.3425], ["Hf", 0.3253, 0.5701, 0.8154], ["Lu", 0.7789, 0.2806, 0.7573], ["O", 0.398, 0.1816, 0.9135], ["Hf", 0.2619, 0.127, 0.0151], ["Lu", 0.1658, 0.3274, 0.774], ["O", 0.6521, 0.134, 0.1016], ["O", 0.0142, 0.0026, 0.4439], ["Hf", 0.1111, 0.5514, 0.0075], ["O", 0.2158, 0.9513, 0.0146], ["O", 0.5458, 0.8043, 0.5791], ["O", 0.4215, 0.6823, 0.13], ["Hf", 0.9797, 0.8707, 0.5851], ["Lu", 0.8063, 0.5177, 0.9728], ["O", 0.0011, 0.2943, 0.3636], ["Lu", 0.5823, 0.0084, 0.2402], ["Lu", 0.3505, 0.5131, 0.1803], ["O", 0.9881, 0.929, 0.9371], ["O", 0.6095, 0.225, 0.838], ["Lu", 0.2042, 0.0514, 0.5525], ["O", 0.7299, 0.8677, 0.2445], ["Lu", 0.0716, 0.6746, 0.2958], ["Lu", 0.5426, 0.7264, 0.9809], ["Lu", 0.9127, 0.4059, 0.232], ["O", 0.1953, 0.2167, 0.1553], ["Hf", 0.8287, 0.1053, 0.0574], ["O", 0.4977, 0.5658, 0.8668], ["O", 0.4844, 0.3765, 0.1027], ["O", 0.9652, 0.3857, 0.7402], ["O", 0.7257, 0.695, 0.0359], ["Hf", 0.6609, 0.226, 0.4668], ["Lu", 0.3525, 0.8657, 0.1618], ["Lu", 0.8223, 0.8139, 0.8967], ["Lu", 0.492, 0.3615, 0.9111], ["O", 0.3557, 0.3883, 0.7569], ["Lu", 0.6475, 0.3136, 0.1869], ["O", 0.6507, 0.1002, 0.5975], ["O", 0.5618, 0.5424, 0.5439], ["Lu", 0.4921, 0.1578, 0.6977], ["Lu", 0.1475, 0.8371, 0.8405], ["Lu", 0.9842, 0.0809, 0.8015], ["Lu", 0.6863, 0.9172, 0.6506], ["O", 0.7447, 0.4961, 0.1516], ["O", 0.3349, 0.5992, 0.6385], ["O", 0.8647, 0.9016, 0.7275], ["O", 0.901, 0.1606, 0.6559], ["O", 0.9154, 0.635, 0.8711], ["O", 0.7431, 0.9738, 0.9637], ["O", 0.6999, 0.4475, 0.8343], ["O", 0.3274, 0.7583, 0.8353], ["O", 0.6581, 0.7592, 0.8069], ["O", 0.506, 0.2821, 0.549], ["Lu", 0.3622, 0.2224, 0.2769], ["Hf", 0.8529, 0.9529, 0.3455], ["O", 0.1479, 0.233, 0.6146], ["O", 0.1106, 0.7301, 0.0009], ["Lu", 0.4063, 0.868, 0.6903], ["O", 0.7457, 0.0854, 0.36], ["O", 0.0678, 0.7335, 0.6939], ["O", 0.8161, 0.8688, 0.4978], ["O", 0.4603, 0.8829, 0.3178], ["Lu", 0.978, 0.3026, 0.5556], ["O", 0.1539, 0.5426, 0.185], ["O", 0.8882, 0.5811, 0.3252], ["O", 0.3947, 0.0743, 0.1451], ["O", 0.0964, 0.9667, 0.6951], ["O", 0.8155, 0.5962, 0.6265], ["O", 0.2659, 0.8426, 0.563], ["O", 0.2452, 0.1247, 0.3834], ["O", 0.97, 0.453, 0.0471], ["O", 0.7685, 0.3437, 0.5693], ["O", 0.5481, 0.1923, 0.3174], ["O", 0.6435, 0.6488, 0.3399], ["Hf", 0.056, 0.8785, 0.1023], ["Lu", 0.5602, 0.052, 0.9507], ["O", 0.1407, 0.5278, 0.8204], ["O", 0.1376, 0.1782, 0.8874], ["O", 0.2855, 0.4921, 0.9887], ["O", 0.5137, 0.8973, 0.0526], ["Lu", 0.7398, 0.5209, 0.4595], ["O", 0.1703, 0.8341, 0.2309], ["Lu", 0.403, 0.4397, 0.5277], ["Hf", 0.1982, 0.6764, 0.5435], ["Lu", 0.6394, 0.5931, 0.7178], ["Hf", 0.7668, 0.6795, 0.2165], ["O", 0.3482, 0.0472, 0.6641], ["O", 0.8667, 0.1889, 0.9091], ["O", 0.5435, 0.9782, 0.7755], ["O", 0.957, 0.0226, 0.1826], ["Hf", 0.9767, 0.5657, 0.7073], ["O", 0.9386, 0.7662, 0.1859], ["O", 0.0853, 0.5203, 0.5655], ["Lu", 0.4842, 0.7254, 0.4183], ["Lu", 0.081, 0.1425, 0.2955], ["O", 0.7287, 0.3616, 0.3508]]}, "structure_after_r2scan": {"lattice_angstrom": [[11.035, 0.022, 0.398], [0.022, 11.128, 0.202], [0.398, 0.202, 11.281]], "sites_fractional": [["O", 0.0819, 0.7801, 0.4492], ["O", 0.3166, 0.6161, 0.3998], ["O", 0.8335, 0.2573, 0.1374], ["O", 0.3622, 0.3838, 0.3521], ["Hf", 0.322, 0.5612, 0.8137], ["Lu", 0.7888, 0.2932, 0.7461], ["O", 0.4096, 0.1734, 0.9192], ["Hf", 0.2576, 0.1235, 0.0131], ["Lu", 0.1579, 0.3344, 0.7667], ["O", 0.6483, 0.1321, 0.1075], ["O", 0.9977, 0.0071, 0.4254], ["Hf", 0.1276, 0.5379, 0.0342], ["O", 0.2054, 0.959, 0.0548], ["O", 0.5551, 0.8059, 0.6038], ["O", 0.438, 0.6755, 0.1483], ["Hf", 0.9913, 0.883, 0.5679], ["Lu", 0.8176, 0.5318, 0.9659], ["O", 0.9998, 0.2935, 0.3479], ["Lu", 0.5768, 0.0142, 0.2635], ["Lu", 0.3454, 0.5186, 0.2167], ["O", 0.9973, 0.9099, 0.9357], ["O", 0.6139, 0.2785, 0.8369], ["Lu", 0.2031, 0.1099, 0.5652], ["O", 0.7104, 0.8653, 0.2508], ["Lu", 0.046, 0.6527, 0.3236], ["Lu", 0.5414, 0.7065, 0.9855], ["Lu", 0.9008, 0.4005, 0.227], ["O", 0.2001, 0.2189, 0.1465], ["Hf", 0.8265, 0.107, 0.0513], ["O", 0.5035, 0.5641, 0.8586], ["O", 0.4649, 0.3578, 0.1272], ["O", 0.9791, 0.4002, 0.7171], ["O", 0.7326, 0.7029, 0.0372], ["Hf", 0.672, 0.2209, 0.47], ["Lu", 0.3512, 0.8565, 0.1707], ["Lu", 0.8166, 0.827, 0.8954], ["Lu", 0.4683, 0.364, 0.9356], ["O", 0.3521, 0.3752, 0.7867], ["Lu", 0.6405, 0.3116, 0.1884], ["O", 0.6868, 0.1269, 0.628], ["O", 0.5417, 0.5497, 0.5566], ["Lu", 0.4972, 0.1772, 0.7187], ["Lu", 0.1024, 0.7739, 0.8298], ["Lu", 0.0057, 0.0649, 0.7985], ["Lu", 0.6914, 0.9295, 0.6606], ["O", 0.729, 0.4926, 0.1395], ["O", 0.28, 0.5504, 0.6447], ["O", 0.875, 0.9247, 0.7246], ["O", 0.0241, 0.1785, 0.6451], ["O", 0.9225, 0.662, 0.8501], ["O", 0.7355, 0.9728, 0.9782], ["O", 0.7658, 0.4874, 0.7948], ["O", 0.2975, 0.7447, 0.8161], ["O", 0.663, 0.7728, 0.8106], ["O", 0.5232, 0.2885, 0.5558], ["Lu", 0.3623, 0.2194, 0.2653], ["Hf", 0.847, 0.9354, 0.3409], ["O", 0.2151, 0.3078, 0.5838], ["O", 0.0901, 0.709, 0.0168], ["Lu", 0.3966, 0.8855, 0.7011], ["O", 0.7343, 0.0699, 0.3738], ["O", 0.052, 0.7178, 0.6628], ["O", 0.8212, 0.862, 0.504], ["O", 0.4529, 0.8782, 0.3226], ["Lu", 0.0147, 0.3422, 0.5266], ["O", 0.1439, 0.5243, 0.2114], ["O", 0.8658, 0.5703, 0.3169], ["O", 0.4104, 0.0601, 0.1439], ["O", 0.1194, 0.9479, 0.6788], ["O", 0.7966, 0.6153, 0.5927], ["O", 0.3181, 0.7991, 0.5592], ["O", 0.2297, 0.1263, 0.3802], ["O", 0.9691, 0.4574, 0.0467], ["O", 0.801, 0.3396, 0.5539], ["O", 0.5418, 0.1904, 0.3324], ["O", 0.6294, 0.6424, 0.3432], ["Hf", 0.056, 0.8629, 0.1093], ["Lu", 0.5482, 0.0371, 0.9702], ["O", 0.1423, 0.5227, 0.8493], ["O", 0.149, 0.1704, 0.8805], ["O", 0.3071, 0.5023, 0.0038], ["O", 0.4644, 0.8719, 0.0032], ["Lu", 0.7185, 0.5121, 0.4581], ["O", 0.1687, 0.7893, 0.2196], ["Lu", 0.3832, 0.4212, 0.5289], ["Hf", 0.2035, 0.6709, 0.5351], ["Lu", 0.6291, 0.6237, 0.7042], ["Hf", 0.753, 0.6829, 0.2185], ["O", 0.3581, 0.0675, 0.6504], ["O", 0.869, 0.1771, 0.888], ["O", 0.5416, 0.9953, 0.781], ["O", 0.949, 0.0202, 0.173], ["Hf", 0.9336, 0.5722, 0.6876], ["O", 0.9235, 0.7807, 0.2311], ["O", 0.047, 0.5385, 0.5123], ["Lu", 0.4782, 0.7314, 0.4446], ["Lu", 0.0726, 0.1358, 0.2866], ["O", 0.7226, 0.3562, 0.3466]]}, "run_times": ["r²SCAN and HSE06 on the channel's crystal in our DFT code (8 atoms): 26 s on 16 vCPUs (Intel Xeon).", "melt, quench and vibrations of the glass with PET-MAD, 6 runs (98 atoms): 1,496 to 2,487 s each on 4 vCPUs (AMD EPYC, Intel Xeon).", "r²SCAN relaxation of the glass in our DFT code, 6 runs (98 atoms): 164 to 827 s each on 16 vCPUs (AMD EPYC, Intel Xeon).", "levels of the glass in our DFT code, once with HSE06 and twice with dielectric-dependent PBE0, 6 runs (98 atoms): 479 to 1,295 s each on 16 vCPUs (AMD EPYC, Intel Xeon).", "melt and quench of the insulator on the channel with PET-MAD, 10 runs (210 atoms): 460 to 1,315 s each on 16 vCPUs (AMD EPYC, Intel Xeon).", "r²SCAN relaxation of the stack in our DFT code, 10 runs (210 atoms): 131 to 316 s each on 16 vCPUs (AMD EPYC, Intel Xeon)."]}